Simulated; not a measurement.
{"formula": "MgNi2O4", "space_group": "C2/m", "property": "band gap", "method": {"name": "HSE06, without phonons or spin–orbit coupling", "program": "dft", "known_error": "In our tests on 44 magnetic insulators of 3d metals, HSE06 missed the measured gap, mostly an edge of absorption, by 0.7 eV on average, and was usually too wide."}, "notes": ["Those differ slightly, which adds to the error of any difference between the runs, and can by itself fail a check.", "The least direct gap is taken within one spin.", "HSE06 can hold up moments and open a false gap in a compound that is really a metal, as many with one d electron or a mixed valence are.", "Coordinates of k are in the reciprocal axes of the conventional cell.", "The remaining notes are on the crystal's structure and ground state.", "r²SCAN+U can choose the wrong magnetic order, or give one to a crystal that really has none.", "With a U, an order of the d orbitals can distort a crystal far more than it really does."], "values": {"band_gap_eV": 1.42, "gap_type": "indirect", "valence_top_at": "Γ", "conduction_bottom_at": "zone-boundary point k = (0.5, 0.5, −0.5)", "least_direct_gap_eV": 1.58, "least_direct_gap_at": "zone-boundary point k = (0.5, 0.5, −0.5)", "sizes_of_the_largest_moments_within_atomic_spheres_μB": {"Ni": 1.7, "O": 0.16}}, "structure": {"cell": {"a": 10.042, "b": 5.806, "c": 5.89, "beta": 125.84}, "sites": [["Mg", "4i", 0.375, 0, 0.6021], ["Ni", "2a", 0, 0, 0], ["Ni", "2c", 0, 0, 0.5], ["Ni", "4e", 0.25, 0.25, 0], ["O", "4i", 0.2308, 0, 0.725], ["O", "4i", 0.2456, 0, 0.1954], ["O", "8j", 0.016, 0.2236, 0.7468]], "relaxed_in": "r²SCAN+U (U = 2.4 eV on Ni)", "starting_structure": "a calculated one from the Materials Project"}, "ground_state": {"method": "r²SCAN+U", "program": "dft", "energy_above_hull_meV_per_atom": 40, "band_gap_eV": 0.17, "magnetic_order": "ferromagnetic"}, "notes_on_the_results": {"notes": ["Both edges belong to the majority spin.", "The remaining notes are on the crystal's structure and ground state.", "The crystal's relaxation began in space group Fd-3m with 14 atoms in the primitive cell, and didn't keep that symmetry.", "Another structure of this formula, one from our own calculations in space group Imma, lies 36 meV per atom below the crystal."]}, "run_times": {"this_property": ["HSE06 single point with band energies, 2 runs (14 atoms, 48 k-points, spin-polarised): 45 s (bands at 3 k-points) and 47 s (bands at 8 k-points) on 16 vCPUs (Intel Xeon).", "PBEsol+U single point (14 atoms, 16 k-points, spin-polarised): 51 s on 4 vCPUs (Intel Xeon).", "PBEsol+U single point (14 atoms, 16 k-points, spin-polarised): 6 s on 16 vCPUs (Intel Xeon).", "PBEsol+U search for the lowest filling of the orbitals (14 atoms, 16 k-points, spin-polarised, light settings): 19 s on 4 vCPUs (Intel Xeon).", "HSE06 single point with band energies (14 atoms, 48 k-points, bands at 3 k-points, spin-polarised): 67 min on 16 vCPUs (Intel Xeon).", "Together these used 18 vCPU-hours."]}}